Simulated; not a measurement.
{"formula": "CuNbO3", "space_group": "P2_1/c", "property": "point defect", "of": {"defect": "interstitial H"}, "method": {"name": "DD-RSH-CAM supercell at one k-point, with the atoms held where r²SCAN left them after a search in PBEsol, and corrected for its size", "program": "VASP 6.6.1, with our DFT code for the band gap and the permittivities, and pydefect 0.10.1 for the correction", "known_error": "Hydrogen's levels were 0.13 eV from measured ones on average in eight semiconductors."}, "notes": ["Charges from +1 to −1 were calculated, in a supercell of 80 atoms whose images lie 10.2 Å apart. There, at one mean-value k-point, away from Γ, VASP relaxed twelve defect structures with PBEsol, and then, with r²SCAN, the best at each charge that the defect held. A relaxation stops, often at its first step in the second functional, once it is predicted to gain under 4 meV more in the first or 8 meV in the second, and that gain is counted. One that runs out of steps may have up to 50 meV left. The size correction (after Kumagai and Oba) uses a static permittivity of 35 to 54 by axis.", "Only its likeliest places were calculated, so a lower one may have been missed. Only the nearest neighbours are listed, so longer bonds may be left out.", "A shallow level's depth isn't the hybrid's own, since the model takes its mass and permittivity from the study in r²SCAN.", "The remaining notes are on the crystal's structure and ground state.", "A real form can lie above another if it is made at high pressure or temperature. DFT can also misrank two forms, as r²SCAN puts rutile above anatase, and hcp Co above bcc.", "r²SCAN binds monovalent Cu in oxides too weakly against divalent Cu and the metal, by about 0.1 eV for each Cu atom in our test against measurement. So it makes Cu₂O unstable against CuO and Cu, though the real one is stable.", "r²SCAN puts Cu's and Ag's filled d levels too high, so such a compound's gap is typically 0.8 to 1.5 eV too narrow, and can close."], "caution": "Some of these results are doubtful; see the notes after them.", "structure": {"cell": {"a": 5.65, "b": 5.115, "c": 7.685, "beta": 95.35}, "sites": [["Cu", "4e", 0.2403, 0.2303, 0.0025], ["Nb", "4e", 0.2584, 0.732, 0.2815], ["O", "4e", 0.0527, 0.0646, 0.8079], ["O", "4e", 0.247, 0.6215, 0.0056], ["O", "4e", 0.437, 0.0549, 0.1917]], "relaxed_in": "r²SCAN", "starting_structure": "a measured one from the Crystallography Open Database"}, "values": {"host_band_gap_eV": 2.37, "stable_charges": [1, 0], "transition_levels": [{"charges": "+1/0", "above_valence_band_eV": 2.37, "below_conduction_band_eV": 0.0, "kind": "shallow donor"}]}, "ground_state": {"method": "r²SCAN", "program": "our DFT code", "energy_above_hull_meV_per_atom": 73, "magnetic_order": "none"}, "notes_on_the_results": {"notes": ["VASP then ran DD-RSH-CAM on four of the defect's structures and on the perfect cell, with the atoms held. Those are the states that were stable in r²SCAN or might become so, and the hybrid hasn't tested any other charge. The valence-band top is the perfect cell's highest level, moved by r²SCAN's step from its k-point to the true top, and the gap of 2.4 eV is DD-RSH-CAM's by our DFT code. DD-RSH-CAM's share of exact exchange falls from 100% at short range to 11% at long range, which is the inverse of the crystal's electronic permittivity, and is half way between at 0.3 Å. Where a band edge is made of d levels whose shell isn't full, DD-RSH-CAM's gap can be far too wide: by 1 to 3 eV in the monoxides from MnO to NiO (Liu et al., 2020, J. Phys.: Condens. Matter 32, 015502). In our tests it is 0.7 eV too wide in TiO₂, whose shell is empty, and in LiCoO₂, whose cobalt has no moment, it is 6.5 eV where HSE06 gives 4.2. In our tests DD-RSH-CAM gives Cu₂O its measured gap, but makes those of CuCl, CuBr and CuI 0.5 to 0.8 eV too wide.", "As the Fermi level rises through the gap, the defect's charge goes from +1 to 0. (+1/0) is shallow: no deeper state of its electron was found, and a hydrogen-like model with a calculated band mass of 1.3 free-electron masses binds it by under 0.01 eV. No negative state was found to be stable in the gap (though the crossing (+1/−1) lies only 0.25 eV inside the conduction band).", "Counting from the valence-band top, the study from r²SCAN's energies, in HSE06's gap of 1.8 eV, has (+1/0) shallow, under 0.01 eV from the conduction-band bottom by a hydrogen-like model.", "At a charge of +1, it has 1 O at 1.00 Å.", "These further numbers aren't settled. Another state at a charge of 0 isn't counted, since some of the charge is in a band. If it is counted, then by DD-RSH-CAM's own states, at +1, 0 and −1, (+1/0) lies 0.28 eV below the conduction-band bottom. The energy of so spread an electron depends on the cell. At its one k-point, the perfect crystal's lowest empty level lies 0.00 eV above the conduction-band bottom, and the electron gains up to 0.22 eV by exchange with itself.", "The remaining notes are on the crystal's structure and ground state.", "The crystal's relaxation began in space group Pc with 20 atoms in the primitive cell, and ended within 0.03 Å of the higher symmetry of space group P2_1/c.", "Another structure of this formula, a measured one (COD 1530352) in space group C2/m, lies 41 meV per atom below the crystal."]}, "run_times": {"this_property": ["Our DFT code, r²SCAN DFPT permittivity and Born charges with their ground state (20 atoms, 96 k-points, further k-points of its own for the field's response): 64 s on 16 vCPUs (AMD EPYC).", "Our DFT code, RPA@r²SCAN dielectric matrix at one q-point with its ground state (20 atoms, 2 k-points, 923 empty bands, 150 eV screening cutoff): 24 s on 16 vCPUs (Intel Xeon).", "Our DFT code, DD-RSH-CAM single point (20 atoms, 72 k-points): 5.4 min on 16 vCPUs (Intel Xeon).", "Our DFT code, DD-RSH-CAM's screened stand-in single point with band energies (20 atoms, 72 k-points, bands at 4 k-points): 8.2 min on 16 vCPUs (Intel Xeon).", "Our DFT code, r²SCAN single point (20 atoms, 48 k-points): 16 s on 4 vCPUs (Intel Xeon).", "Our DFT code, r²SCAN single point (20 atoms, 168 k-points): 8 s on 16 vCPUs (AMD EPYC).", "Our DFT code, HSE06 single point with band energies (20 atoms, 72 k-points, bands at 4 k-points): 2.9 min on 16 vCPUs (Intel Xeon).", "Our DFT code, r²SCAN single point with band energies (20 atoms, 80 k-points, bands at 4 k-points): 19 s on 4 vCPUs (Intel Xeon).", "Our DFT code, r²SCAN DFPT Γ-point phonons, permittivity and Born charges with their ground state (20 atoms, 96 k-points, further k-points of its own for the field's response): 1.9 min on 16 vCPUs (AMD EPYC).", "pydefect, finite-size charge corrections, 15 runs: 2 to 3 s each on 4 vCPUs, summing to 38 s.", "Its runs, timed or not, include those on the perfect crystal, and the semilocal search for the defect's structures."]}}